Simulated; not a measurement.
{"formula": "Ca4SbPO", "space_group": "I4mm", "property": "electronic permittivity and Born charges", "method": {"name": "HSE06 perturbation theory, with the ions held, on the structure from r²SCAN", "program": "dft", "known_error": "In our tests of HSE06 on 19 crystals without moments, the electronic permittivity was typically 2% from the measured one, and at worst 35% too low."}, "notes": ["The indices and the reflectance, at normal incidence, hold well below the gap and above the vibrations, and the polarisability is by Clausius and Mossotti's relation. A single permittivity is a mean over directions, and the single index and the reflectance follow from the mean electronic permittivity. The principal indices are listed lowest first, and the birefringence is their spread.", "Tensors have x along a and y in the plane of a and b, and a Born tensor is that of the atom at its site's listed position, with a row for each direction of the field. An element's sites are numbered in the structure's order.", "The structure's stability wasn't tested in HSE06.", "The values leave out spin–orbit coupling.", "The remaining notes are on the crystal's structure and ground state.", "The gap in r²SCAN is typically 20 to 30% too narrow, by our tests.", "With spin–orbit coupling a gap in r²SCAN is usually too narrow, so it needn't be nearer the real one than the gap without."], "caution": "Some of these results are doubtful; see the notes after them.", "structure": {"cell": {"a": 4.565, "c": 16.026}, "sites": [["Ca", "2a", 0, 0, 0], ["Ca", "2a", 0, 0, 0.3506], ["Ca", "4b", 0, 0.5, 0.1572], ["Sb", "2a", 0, 0, 0.8033], ["P", "2a", 0, 0, 0.5309], ["O", "2a", 0, 0, 0.1444]], "relaxed_in": "r²SCAN", "starting_structure": "a calculated one from the Open Quantum Materials Database"}, "values": {"electronic_permittivity": 6.76, "refractive_index": 2.6, "principal_refractive_indices": [2.559, 2.621, 2.621], "birefringence": 0.062, "reflectance_below_the_gap": 0.198, "electronic_polarisability_Å3_per_formula_unit": 26.2, "electronic_permittivity_tensor": [[6.87, 0, 0], [0, 6.87, 0], [0, 0, 6.55]], "born_charges_e": [{"site": "Ca1", "mean": 2.37, "tensor": [[2.36, 0, 0], [0, 2.36, 0], [0, 0, 2.39]]}, {"site": "Ca2", "mean": 2.22, "tensor": [[2.36, 0, 0], [0, 2.36, 0], [0, 0, 1.94]]}, {"site": "Ca3", "mean": 2.27, "tensor": [[2.59, 0, 0], [0, 1.92, 0], [0, 0, 2.29]]}, {"site": "Sb", "mean": -2.86, "tensor": [[-2.92, 0, 0], [0, -2.92, 0], [0, 0, -2.75]]}, {"site": "P", "mean": -3.18, "tensor": [[-3.06, 0, 0], [0, -3.06, 0], [0, 0, -3.41]]}, {"site": "O", "mean": -3.08, "tensor": [[-3.25, 0, 0], [0, -3.25, 0], [0, 0, -2.75]]}]}, "ground_state": {"method": "r²SCAN", "program": "dft", "energy_above_hull_meV_per_atom": 5, "magnetic_order": "none"}, "notes_on_the_results": {"notes": ["Those differ slightly, which adds to the error of any difference between the runs, and can by itself fail a check.", "The field's first k-mesh was too coarse, so HSE06's response is from a finer one."]}, "run_times": {"this_property": ["HSE06 single point (7 atoms, 32 k-points): 9 s on 16 vCPUs (AMD EPYC).", "HSE06 DFPT permittivity and Born charges with their ground state (7 atoms, 32 k-points): 4.2 min on 16 vCPUs (AMD EPYC).", "r²SCAN DFPT permittivity and Born charges with their ground state (7 atoms, 32 k-points): 39 s on 4 vCPUs (AMD EPYC).", "r²SCAN DFPT permittivity and Born charges with their ground state (7 atoms, 100 k-points, 1,600-point k-mesh for the density and further k-points of its own for the field's response): 2.4 min on 4 vCPUs (AMD EPYC).", "HSE06 DFPT permittivity and Born charges with their ground state (7 atoms, 147 k-points, further k-points of its own for the field's response): 2.9 min on 32 vCPUs (Intel Xeon).", "Together these used 2.9 vCPU-hours."]}}